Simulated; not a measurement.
{"formula": "VMnCo2", "space_group": "Fm-3m", "property": "relaxed structure and formation energy", "method": {"name": "r²SCAN", "program": "dft", "known_error": "On magnetic metals in our tests, it missed measured formation enthalpies by 0.08 eV per atom and volumes by 2% on average. Its competing phases and elements may have used any of our builds. Put on one zero, their energies agreed within 0.13 meV per atom in nine of ten, but about one magnetic run in fifty ended in another state."}, "notes": ["A learned potential took the relaxation's first steps, and DFT finished it. No distortion of lower symmetry was looked for, except any that an order of spins or orbitals brings, so the crystal may be unstable against one.", "The hull is built from a list of measured and predicted phases of these elements, in the same method. Most of those were relaxed by a learned potential and then loosely by DFT, which in a few left the potential's cell as it was.", "In our tests the cohesive energies of 22 transition metals missed by 0.4 eV per atom on average, and a compound carries its elements' errors in proportion.", "The states at the Fermi level are averaged over about 0.1 eV.", "The formation energy is relative to bcc V, antiferromagnetic δ-Mn (lower in r²SCAN than its usual form) and ferromagnetic fcc Co (lower in r²SCAN than its usual form).", "r²SCAN puts the magnetic metals Cr, Fe and Co too low in energy beside many of their compounds, so one that has been made can seem unstable, most of all where that element is among its competing phases. In our tests, the formation energies of CoSb, Co₂P, Zr₂Co, HfCo₂, FeGe, FeSi and Cr₃Si lay about 0.1 to 0.2 eV per atom above measured ones, but those of Pt's alloys with Cr or Fe (CrPt₃, FePt, FePt₃ and Fe₃Pt) lay about as far below.", "r²SCAN can give a metal moments that are too large, or that the real one lacks, and can choose the wrong order."], "values": {"formation_energy_eV_per_atom": -0.212, "energy_above_hull_meV_per_atom": 0, "cohesive_energy_eV_per_atom": 4.55, "band_gap_eV": 0.0, "states_at_fermi_level_per_eV_per_atom": 0.66, "unenhanced_sommerfeld_coefficient_mJ_per_K2_per_mol_of_atoms": 1.55, "density_g_per_cm3": 7.83, "volume_Å3_per_atom": 11.87, "magnetic_order": "ferromagnetic", "kind_of_order_is_decided_in_this_method": true, "net_moment_μB_per_formula_unit": 5.92, "dimensions_of_bonding": 3, "is_polar": false, "nearest_neighbours_Å": {"Mn–Co": 2.49, "V–Co": 2.49}, "neighbours": {"V": "8 Co at 2.49 Å and 6 Mn at 2.87 Å", "Mn": "8 Co at 2.49 Å and 6 V at 2.87 Å", "Co": "4 Mn at 2.49 Å, 4 V at 2.49 Å and 6 Co at 2.87 Å"}, "lowest_mixture_of_other_formulas": [{"formula": "VMn5Co6", "space_group": "Cmmm", "share_of_atoms": 0.6, "formation_energy_eV_per_atom": -0.194, "structure_is_from": "Alexandria"}, {"formula": "VCo", "space_group": "Pm-3m", "share_of_atoms": 0.4, "formation_energy_eV_per_atom": -0.155, "structure_is_from": "the Materials Project"}], "energy_above_that_mixture_meV_per_atom": -34}, "structure": {"cell": {"a": 5.748}, "sites": [["V", "4a", 0, 0, 0], ["Mn", "4b", 0.5, 0.5, 0.5], ["Co", "8c", 0.25, 0.25, 0.25]], "relaxed_in": "r²SCAN", "before_relaxation": {"source": "a calculated one from the Alexandria database", "space_group": "Fm-3m", "cell": {"a": 5.75}, "sites": [["V", "4a", 0, 0, 0], ["Mn", "4b", 0.5, 0.5, 0.5], ["Co", "8c", 0.25, 0.25, 0.25]]}}, "notes_on_the_results": {"notes": ["Another structure of this formula, one built by analogy with a form of VCo₂Ni, in space group R-3m, lies 205 meV per atom above the crystal.", "The relaxed crystal is itself among the listed phases, one from our own calculations."]}, "run_times": {"relaxation_and_ground_state": ["The learned potential PET-OMat, first guess at the structure, which DFT may not use (4 atoms): 9 s on 4 vCPUs (AMD EPYC).", "r²SCAN single point, 9 runs (spin-polarised): from 5 s (4 atoms, 6×6×6 k-mesh) to 36 s (8 atoms, 864 k-points) on 4 vCPUs (Intel Xeon), summing to 2.6 min.", "r²SCAN single point (16 atoms, 256 k-points, spin-polarised, light settings): 14 s on 16 vCPUs (Intel Xeon).", "r²SCAN relaxation (4 atoms, 9×9×9 k-mesh, spin-polarised, 6 steps): 14 s on 4 vCPUs (Intel Xeon).", "r²SCAN relaxation, 3 runs (spin-polarised): from 11 s (4 atoms, 16×16×16 k-mesh, 5 steps) to 15 s (8 atoms, 500 k-points, 6 steps) on 16 vCPUs (Intel Xeon), summing to 37 s.", "r²SCAN single point with band energies (4 atoms, 16×16×16 k-mesh, bands at 145 k-points, spin-polarised): 14 s on 4 vCPUs (Intel Xeon).", "Together these used 26 vCPU-minutes."]}}